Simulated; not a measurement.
{"formula": "C3Se2Cl4", "space_group": "P2_1/m", "property": "refractive index and optical absorption", "method": {"name": "r²SCAN+rVV10 by independent particles, moved to HSE06's gap, without excitons, local fields, phonons or spin–orbit coupling", "program": "dft", "known_error": "In our tests on three crystals of molecules or rare-gas atoms the refractive index was 6 to 9% too high, partly because their relaxed cells are denser than the measured ones."}, "notes": ["Local fields, which are strong in a molecule or a molecular ion, would lower the index most along its bonds, and can halve the birefringence.", "The onsets rest on HSE06's gap, which is too narrow in such crystals, and leave out excitons, which lower a real edge and so take back much of that error, or reverse it. In our two tests, that gap lay 0.3 and 0.4 eV above the measured edge of absorption.", "Coordinates of k are in the reciprocal axes of the conventional cell."], "caution": "The crystal's structure or ground state is in some doubt; see the notes after the results.", "structure": {"cell": {"a": 5.323, "b": 8.58, "c": 8.321, "beta": 91.19}, "sites": [["C", "2e", 0.1192, 0.25, 0.3253], ["C", "4f", 0.0213, 0.1103, 0.2661], ["Se", "4f", 0.248, 0.6136, 0.879], ["Cl", "2e", 0.3349, 0.25, 0.9028], ["Cl", "2e", 0.3554, 0.25, 0.4687], ["Cl", "4f", 0.1521, 0.5616, 0.318]], "relaxed_in": "r²SCAN+rVV10", "starting_structure": "a calculated one from the Materials Cloud three-dimensional crystals database, as copied in the data set Massive Atomic Diversity"}, "values": {"refractive_index_at_long_wavelengths": 2.23, "electronic_permittivity": 4.99, "refractive_index_at_589_nm": 2.45, "refractive_index_at_589_nm_by_polarisation": {"at 39° from c": 1.72, "at 40° from a": 2.54, "along b": 2.93}, "birefringence_at_long_wavelengths": 0.903, "birefringence_at_589_nm": 1.211, "abbe_number": null, "onset_of_direct_absorption_at_1_per_μm_eV": 2.65, "onset_above_band_gap_eV": 0.12, "onset_of_direct_absorption_at_10_per_μm_eV": 2.81, "direct_absorption_at_589_nm_per_μm": 0, "efficiency_of_an_ideal_solar_cell_0.5_μm_thick_by_direct_absorption_percent": 9.3}, "ground_state": {"method": "r²SCAN+rVV10", "program": "dft", "energy_above_hull_meV_per_atom": 258, "magnetic_order": "none"}, "notes_on_the_results": {"notes": ["Every transition is moved up by 0.65 eV, which makes the least direct gap 2.62 eV, as in HSE06. The band gap in HSE06 is 2.52 eV, and without phonons nothing is absorbed between the two.", "The transition across r²SCAN+rVV10's least direct gap, at a point near k = (0.01, 0.36, −0.5), is forbidden or nearly so: its Kane energy 2|p|²/m is under 0.01 eV. The first transition at that point whose mean Kane energy is 1 eV or more lies 1.09 eV higher.", "Some polarisation reaches 1 per μm at 2.63 eV, and at 2.86 eV all of them do, a spread of 0.23 eV. The first polarisation lies along b and the last at 38° from c, 90° apart.", "Up to 10 eV, the mean ε₂, smoothed by 0.1 eV, has peaks of 10 at 3.8 eV, 4.8 at 6.3 eV and 2.1 at 7.3 eV.", "The mean index rises by 0.3008 from 656 to 486 nm, for an Abbe number of 4.8, which doesn't count, since the crystal absorbs at or near those wavelengths.", "Sunlight (AM1.5G) offers 5.9 mA/cm² above the band gap of 2.52 eV, of which a film 500 nm thick on a mirror, with no reflection at its front, absorbs 4.6 by direct transitions. With only the radiative loss of a perfect absorber with that gap, a film's efficiency would be 9.3%.", "The remaining notes are on the crystal's structure and ground state.", "In our tests on crystals of molecules, so narrow a gap in r²SCAN+rVV10 was typically 25 to 40% narrower than HSE06's, which may itself be too narrow."]}, "run_times": {"this_property": ["HSE06 single point with band energies (18 atoms, 36 k-points, bands at 9 k-points): 55 s on 16 vCPUs (Intel Xeon).", "r²SCAN+rVV10 single point with independent-particle optics (18 atoms, 54 k-points, 145 bands, k·p interpolation between the k-points): 58 s on 16 vCPUs (Intel Xeon).", "r²SCAN+rVV10 single point with independent-particle optics (18 atoms, 54 k-points, 1 k-point for the optics, 30 empty bands): 16 s on 16 vCPUs (Intel Xeon).", "Together these used 34 vCPU-minutes."]}}